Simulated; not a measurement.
{"formula": "ZnMo2O4", "space_group": "P1", "property": "relaxed structure and formation energy", "method": {"name": "r²SCAN+U (U = 2.7 eV on Mo)", "program": "our DFT code", "known_error": "On oxides and halides with a U in our tests, it missed measured formation enthalpies by 0.03 eV per atom and volumes by 1% on average. Its competing phases and elements may have used any of our builds. Put on one zero, their energies agreed within 0.13 meV per atom in nine of ten, but about one magnetic run in fifty ended in another state."}, "notes": ["DFT took every step of the relaxation. No distortion of lower symmetry was looked for, except any that an order of spins or orbitals brings, so the crystal may be unstable against one.", "The hull is built from a list of measured and predicted phases of these elements, in the same method. Most of those were relaxed by a learned potential and then loosely by DFT, which in a few left the potential's cell as it was.", "The energies of the metals with a U, and of O₂, F₂ and Cl₂, each have a shift that is fitted to measured formation enthalpies.", "A label such as Zn1 counts that element's sites, in the structure's order.", "The formation energy is relative to hcp Zn, Mo's fitted energy and O₂'s fitted energy.", "In r²SCAN+U, our DFT code puts Mo₂O₃, of which our lists have no measured sample, 0.2 eV per Mo below a mixture of Mo and MoO₂, with the metal at its fitted energy. VASP, whose U acts on other orbitals, puts it 0.1 eV above. So the energy of a reaction in which trivalent Mo changes its valence is unsure by a few tenths of an eV per Mo, which can bear on the energy above the hull.", "Its gap is called direct or indirect in the zone of the magnetic cell, which is twice as large as the crystal's primitive cell and folds its bands.", "The gap in r²SCAN+U may be too narrow, but a U on Mo or W can also open a gap in a crystal that is really a metal.", "r²SCAN+U can choose the wrong magnetic order, or give one to a crystal that really has none."], "caution": "Some of these results are doubtful; see the notes after them.", "structure": {"cell": {"a": 6.045, "b": 6.166, "c": 15.394, "alpha": 94.74, "beta": 89.87, "gamma": 119.25}, "sites": [["Zn", "1a", 0, 0, 0], ["Zn", "1a", 0.1739, -0.0045, 0.3881], ["Zn", "1a", 0.3717, 0.6583, 0.7153], ["Zn", "1a", 0.75, 0.2853, 0.0494], ["Zn", "1a", 0.8198, 0.3004, 0.3034], ["Zn", "1a", 0.8286, 0.3662, 0.6682], ["Mo", "1a", 0.1633, 0.5059, 0.5127], ["Mo", "1a", 0.2303, 0.0695, 0.6641], ["Mo", "1a", 0.305, 0.2778, 0.1765], ["Mo", "1a", 0.2977, 0.7886, 0.1811], ["Mo", "1a", 0.4886, 0.6436, 0.3449], ["Mo", "1a", 0.3278, 0.1662, 0.848], ["Mo", "1a", 0.3082, 0.7005, 0.9967], ["Mo", "1a", 0.6886, 0.5276, 0.5135], ["Mo", "1a", 0.6856, 0.007, 0.5108], ["Mo", "1a", 0.8039, 0.7774, 0.1755], ["Mo", "1a", 0.8181, 0.1454, 0.8446], ["Mo", "1a", 0.8024, 0.6419, 0.8426], ["O", "1a", 0.1649, 0.4767, 0.2573], ["O", "1a", 0.1443, 0.3222, 0.933], ["O", "1a", 0.3371, 0.8155, 0.4336], ["O", "1a", 0.141, 0.8507, 0.9194], ["O", "1a", 0.351, 0.3531, 0.4302], ["O", "1a", 0.4245, 0.0545, 0.0858], ["O", "1a", 0.4501, 0.5917, 0.1027], ["O", "1a", 0.5051, 0.6979, 0.5893], ["O", "1a", 0.5439, 0.2123, 0.5848], ["O", "1a", 0.6361, 0.9387, 0.2614], ["O", "1a", 0.6494, 0.4726, 0.2562], ["O", "1a", 0.4665, 0.4263, 0.7515], ["O", "1a", 0.4747, -0.0034, 0.755], ["O", "1a", 0.8254, 0.8136, 0.4274], ["O", "1a", 0.8223, 0.3175, 0.4322], ["O", "1a", 0.6735, 0.3379, 0.9238], ["O", "1a", 0.6535, 0.8375, 0.9272], ["O", "1a", 0.9452, 0.1048, 0.1104], ["O", "1a", 1.0226, 0.6933, 0.601], ["O", "1a", 0.9896, 0.6222, 0.0862], ["O", "1a", 1.019, 0.2065, 0.5971], ["O", "1a", 0.9932, 0.4712, 0.7776], ["O", "1a", 0.9798, 0.9579, 0.7693], ["O", "1a", 1.1424, 0.9769, 0.2577]], "relaxed_in": "r²SCAN+U (U = 2.7 eV on Mo)", "before_relaxation": {"source": "a calculated one from the Materials Project", "space_group": "P1", "cell": {"a": 6.313, "b": 6.451, "c": 15.307, "alpha": 91.91, "beta": 90.49, "gamma": 119.29}, "sites": [["Zn", "1a", 0, 0, 0], ["Zn", "1a", 0.0018, 0.0058, 0.3726], ["Zn", "1a", 0.3366, 0.6687, 0.7097], ["Zn", "1a", 0.6589, 0.324, 0.0442], ["Zn", "1a", 0.6618, 0.3307, 0.2861], ["Zn", "1a", 0.672, 0.3412, 0.668], ["Mo", "1a", 0.0063, 0.5102, 0.4982], ["Mo", "1a", 0.0084, 0.0052, 0.6197], ["Mo", "1a", 0.1538, 0.318, 0.1636], ["Mo", "1a", 0.1549, 0.8254, 0.1619], ["Mo", "1a", 0.3324, 0.6701, 0.3303], ["Mo", "1a", 0.3388, 0.1676, 0.8305], ["Mo", "1a", 0.3415, 0.6625, 0.9517], ["Mo", "1a", 0.5077, 0.5109, 0.4977], ["Mo", "1a", 0.5089, 0.0135, 0.4988], ["Mo", "1a", 0.6599, 0.8253, 0.1621], ["Mo", "1a", 0.8357, 0.1695, 0.8293], ["Mo", "1a", 0.8357, 0.6631, 0.832], ["O", "1a", 0.013, 0.5108, 0.2434], ["O", "1a", 0.1515, 0.2976, 0.9183], ["O", "1a", 0.1748, 0.8287, 0.4196], ["O", "1a", 0.1779, 0.8577, 0.9074], ["O", "1a", 0.1815, 0.364, 0.4143], ["O", "1a", 0.3075, 0.1414, 0.0855], ["O", "1a", 0.31, 0.6354, 0.0888], ["O", "1a", 0.3474, 0.6883, 0.5742], ["O", "1a", 0.3599, 0.2028, 0.5732], ["O", "1a", 0.4829, 0.9732, 0.2467], ["O", "1a", 0.4896, 0.5115, 0.2439], ["O", "1a", 0.5026, 0.4847, 0.753], ["O", "1a", 0.5133, 0.0263, 0.7453], ["O", "1a", 0.6533, 0.8288, 0.4192], ["O", "1a", 0.6664, 0.3325, 0.4219], ["O", "1a", 0.6743, 0.3409, 0.9069], ["O", "1a", 0.6916, 0.8614, 0.9054], ["O", "1a", 0.8232, 0.1376, 0.0843], ["O", "1a", 0.8229, 0.64, 0.5864], ["O", "1a", 0.8317, 0.679, 0.0785], ["O", "1a", 0.8494, 0.2014, 0.5739], ["O", "1a", 0.9868, 0.4869, 0.7525], ["O", "1a", 0.9903, 0.9779, 0.7562], ["O", "1a", 0.9959, 0.9989, 0.2394]]}}, "values": {"formation_energy_eV_per_atom": -1.805, "energy_above_hull_meV_per_atom": 75, "band_gap_eV": 2.45, "gap_is_direct": false, "least_direct_gap_eV": 2.52, "density_g_per_cm3": 6.42, "volume_Å3_per_atom": 11.87, "magnetic_order": "antiferromagnetic", "kind_of_order_is_decided_in_this_method": true, "net_moment_μB_per_formula_unit": 0.0, "dimensions_of_bonding": 3, "is_polar": true, "nearest_neighbours_Å": {"Zn–O": 1.86, "Mo–O": 2.1}, "neighbours": {"Zn1 and Zn6": "6 O (4 at 1.86 to 2.13 and 2 at 2.70 to 2.75 Å)", "Zn2 and Zn5": "4 O at 1.96 to 2.01 Å [ZnO₄ tetrahedron, angles 103 to 115°]", "Zn3 and Zn4": "4 O at 1.90 to 2.25 Å [ZnO₄, with angles of 93 to 137°]", "Mo1, Mo3, Mo4, Mo5, Mo6, Mo8, Mo9, Mo10, Mo11 and Mo12": "6 O at 2.10 to 2.24 Å [MoO₆ octahedron, angles 78 to 101°]", "Mo2 and Mo7": "6 O at 2.10 to 2.27 Å [MoO₆ octahedron, angles 73 to 101°]", "O1, O2, O3, O4, O5, O8, O9, O10, O11, O14, O15, O16, O17, O19, O21 and O24": "1 Zn at 1.92 to 2.13 Å and 3 Mo at 2.10 to 2.18 Å", "O6, O12, O13 and O20": "2 Zn (1 at 1.90 to 1.91 and 1 at 2.70 to 2.75 Å) and 3 Mo at 2.13 to 2.27 Å", "O7 and O23": "4 Mo at 2.12 to 2.16 Å", "O18 and O22": "2 Zn (1 at 1.86 and 1 at 2.23 to 2.25 Å) and 2 Mo at 2.11 to 2.12 Å"}, "shortest_distances_of_other_pairs_Å": {"Mo–Mo": 2.85, "Zn–Zn": 2.89, "Zn–Mo": 2.93}, "lowest_mixture_of_other_formulas": [{"formula": "Mo2O3", "space_group": "R-3c", "share_of_atoms": 0.714, "formation_energy_eV_per_atom": -1.926, "structure_is_by_analogy": true}, {"formula": "ZnO", "space_group": "P6_3mc", "share_of_atoms": 0.286, "formation_energy_eV_per_atom": -1.71, "structure_is_from": "the Materials Project"}], "energy_above_that_mixture_meV_per_atom": 59}, "notes_on_the_results": {"notes": ["The crystal's relaxation moved far from the starting structure.", "Through their 6 O, Zn1 and Zn6 each share a face with 1 Mo, edges with 6 Mo, and corners with 3 Zn (Zn–O–Zn 89 to 120°) and 2 Mo. Through their 4 O, Zn2 and Zn5 each share corners with 12 Mo. Through their 4 O, Zn3 and Zn4 each share corners with 3 Zn (Zn–O–Zn 89 to 120°) and 11 Mo. Through its 6 O, each Mo shares faces with 0 to 1 Zn and 0 to 1 Mo, edges with 0 to 2 Zn and 0 to 6 Mo, and corners with 3 to 6 Zn and 0 to 10 Mo (Mo–O–Mo 125 to 149°).", "Started from a learned potential's guess instead, DFT ends with 37 of the 42 atoms over 0.15 Å from the places that are given, by up to 1.28 Å for Mo, in a cell that is strained by up to 8%. That is 445 meV higher for all 42 atoms together, or 11 meV per atom.", "The crystal lies 75 meV per atom above another structure of this formula, one from the Materials Project in space group Fd-3m. That structure has a formation energy of −1.880 eV per atom and 12.0 Å³ per atom, and is listed with 14 atoms in its primitive cell. On its own mesh of k-points, that structure's gap is 2.5 eV in r²SCAN+U (a full calculation may find another magnetic order, and a gap that differs by about 1 eV).", "Occupations of the d shells' natural orbitals, out of 1 for each spin, with U = 2.7 eV on Mo: Mo1, majority 0.98, 0.97, 0.95, 0.31, 0.30 and minority 0.26, 0.25, 0.15, 0.13, 0.11; Mo2, majority 0.99, 0.98, 0.96, 0.29, 0.27 and minority 0.25, 0.23, 0.13, 0.10, 0.09; Mo3, majority 0.98 × 2, 0.97, 0.30, 0.29 and minority 0.26, 0.25, 0.13, 0.12, 0.11; Mo4, majority 0.97, 0.96, 0.94, 0.31, 0.30 and minority 0.26 × 2, 0.16, 0.14, 0.11. Other sites are left out.", "A U works against bonds between atoms of Mo or W, and favours moments in their place. In our tests the U stretched the Mo–Mo pairs of four halides 0.6 to 0.7 Å beyond their measured lengths, which r²SCAN alone missed by 0.2 to 0.3. It stretched two other crystals' by 0.2, and left several as they were. In this crystal, atoms of Mo or W have moments, and their polyhedra share edges or faces. Not all such neighbours really bond. But if these do, their moments, their couplings and the gap may be false, and a form with shorter bonds may be more stable. An oxide may also seem much more stable than it is: of 36 with such moments, the U lowered the energy above the hull in 28, and by over 100 meV per atom in 11."]}, "run_times": {"relaxation_and_ground_state": ["The learned potential PET-MAD, first guess at the structure, which DFT may not use (42 atoms): 26 s on 4 vCPUs (AMD EPYC).", "Our DFT code, r²SCAN+U single point, 6 runs (42 atoms, spin-polarised): from 58 s (24 k-points, light settings) to 11 min (24 k-points) on 16 vCPUs, summing to 25 min.", "Our DFT code, r²SCAN+U search for the lowest filling of the orbitals, 6 runs (spin-polarised, light settings): from 89 s to 23 min (both of those: 84 atoms, 4 k-points) on 16 vCPUs, summing to 61 min.", "Our DFT code, r²SCAN+U single point, 207 runs: from 18 s (42 atoms, 24 k-points, spin-polarised, light settings) to 17 min (84 atoms, 40 k-points, spin-polarised) on 16 vCPUs, summing to 5.7 h.", "Our DFT code, r²SCAN+U relaxation, 26 runs (spin-polarised): from 77 s (84 atoms, 12 k-points, 7 steps) to 14 min (42 atoms, 40 k-points, 13 steps) on 16 vCPUs, summing to 1.7 h.", "Our DFT code, r²SCAN+U single point with band energies, 2 runs (84 atoms, 48 k-points, spin-polarised): 5.0 min (bands at 62 k-points) and 9.7 min (bands at 22 k-points) on 16 vCPUs.", "Together these used 145 vCPU-hours."]}}